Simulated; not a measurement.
{"formula": "AgHg2InSe4", "space_group": "Cm", "property": "lattice thermal conductivity", "of": {"temperature_K": 300}, "method": {"name": "the phonons' Boltzmann equation with three-phonon, four-phonon and isotope scattering but none by electrons, and wave-like tunnelling between branches, on forces from r²SCAN+rVV10", "program": "The DFT code, phono3py 4.13 and FourPhonon 1.3, with our own scripts for the force constants", "known_error": "In our tests near 300 K, some in PBEsol, crystals that were too anharmonic for this method or had imaginary modes came out at 0.3 to 4 times the measured value."}, "notes": ["The crystal is taken as perfectly ordered, and any mixing of its elements on one kind of site, as in a solid solution, would usually lower the conductivity, and greatly if their masses differ widely.", "An element's sites are numbered in the order in which the structure lists them.", "The supercells' electrons are smeared by 0.2 eV, which weakens any anomaly that comes from the Fermi surface.", "Wavevectors q are in the reciprocal axes of the conventional cell.", "The values leave out spin–orbit coupling.", "The remaining notes are on the crystal's structure and ground state.", "r²SCAN+rVV10 puts Cu's and Ag's filled d levels too high, so such a compound's gap is typically 0.6 to 1.1 eV too narrow, and can close."], "caution": "Some of these results are doubtful; see the notes after them.", "structure": {"cell": {"a": 15.786, "b": 4.29, "c": 7.438, "beta": 116.58}, "sites": [["Ag", "2a", 0, 0, 0], ["Hg", "2a", 0.2285, 0, 0.8406], ["Hg", "2a", 0.7594, 0, 0.4211], ["In", "2a", 0.4927, 0, 0.4447], ["Se", "2a", 0.0417, 0, 0.6841], ["Se", "2a", 0.3079, 0, 0.2674], ["Se", "2a", 0.57, 0, 0.2079], ["Se", "2a", 0.8151, 0, 0.8065]], "relaxed_in": "r²SCAN+rVV10", "starting_structure": "a calculated one, made by putting other elements into a structure from the Materials Project or the Crystallography Open Database and relaxing it with the learned potential PET-OMat"}, "values": {"conductivity_W_per_m_K": null}, "ground_state": {"method": "r²SCAN+rVV10", "program": "dft", "energy_above_hull_meV_per_atom": 29, "magnetic_order": "none"}, "notes_on_the_results": {"notes": ["The conductivity isn't settled, since at 300 K the calculated widths of its phonons are on average 11.6% of their frequencies, and we trust this perturbation theory only up to 8%. Without four-phonon scattering, whose calculated rates are unsure once they are so high, the mean width would be 5.2%. The fitted force constants give no imaginary phonon.", "The solution itself came to 0.31 W/(m K), as a mean over directions. That and the figures below may be far off, and count as no values. In our tests, crystals that were too anharmonic mostly came out at 0.4 to 0.9 times their measured conductivities, but CuI at 4 times. The force constants were fitted to the forces in 178 randomly displaced supercells, without the long-range forces of Born charges, which need a gap.", "By direction, the solution came to 0.27 W/(m K) along a, 0.39 along b and 0.25 along c.", "In r²SCAN+rVV10 the crystal has no gap, or one of under 0.1 eV. Heat that electrons carry, which is most of a good metal's, is left out, and so is their scattering of phonons. In our test, InAs, InSb and black phosphorus, whose calculated gaps are under 0.1 eV, came within 13% of their measured conductivities. Cu, TiC and θ-TaN came within 15% of the lattice's part in published calculations that have that scattering, but W was 4 times as high. Al was about 2 to 3.5 times as high as published even without it. TiN, HfN, TaC and NbC, which were checked for their high values, were 4 to 9 times as high as published lattice parts.", "The heat capacity is 1.43 MJ/(m³ K). In displacements as large as classical thermal motion's, the cubic forces are 26% of the harmonic ones. The strongest bonds set that figure, which says little of a loosely held atom. Over all the modes, most of which carry little heat, the phonons' widths are on average 11.6% of their frequencies, and would be 5.2% without four-phonon scattering. Four-phonon collisions make 41% of the scattering of those that carry the heat.", "Half of the heat is carried by phonons below 33 cm⁻¹, and nine tenths below 91, in a spectrum that reaches 228 and whose widest gap runs from 109 to 127. Half is carried by free paths of over 2.2 nm, in modes that hold 2.2% of the heat capacity. Half is carried by phonons that are faster than 1.1 km/s, and half by those that live longer than 1.8 ps. These medians follow whichever modes still carry the heat, so more scattering can raise them.", "By frequency, in steps of 20 cm⁻¹ from zero, the shares of the heat are 37, 17, 19, 13, 6, 1, 1 and 1%, with 4% above 160. By branch, counted from the lowest at each wavevector, the first 6 carry 18, 19, 4, 3, 3 and 4%, and the other 18 together 48%.", "These are the 8 modes with the largest shares of the heat on this mesh of 1,350 wavevectors, each with its number of equivalent wavevectors, its frequency, speed and lifetime, and their joint share: branch 2 at q = (1/5, 0, 0), ×2, 6 cm⁻¹, 1.2 km/s, 72 ps, 2.5%; branch 2 at q = (0, 0, 1/9), ×2, 7 cm⁻¹, 1.5 km/s, 35 ps, 2.2%; branch 1 at q = (0, 0, 1/9), ×2, 7 cm⁻¹, 1.1 km/s, 63 ps, 2.1%; branch 2 at q = (1/5, 0, −1/9), ×2, 8 cm⁻¹, 1.7 km/s, 27 ps, 2.0%; branch 1 at q = (1/5, 0, 0), ×2, 6 cm⁻¹, 1.1 km/s, 60 ps, 1.9%; branch 1 at q = (0, 1/15, 0), ×2, 6 cm⁻¹, 1.1 km/s, 49 ps, 1.8%; branch 1 at q = (1/5, 0, −1/9), ×2, 7 cm⁻¹, 1.2 km/s, 46 ps, 1.7%; branch 2 at q = (0, 1/15, 0), ×2, 6 cm⁻¹, 1.2 km/s, 32 ps, 1.4%. The modes nearest Γ also stand for the longer waves that the mesh misses, so their shares, and those of the lowest frequencies, depend on the mesh. The four-phonon rates are sampled at random, so the lifetime and share of a mode that is scattered mostly that way can be far off.", "It would be 82% higher without four-phonon scattering, the same with one isotope of each element, and 1% lower by relaxation times, which treat every collision as resisting the flow. Tunnelling between modes gives 39% of it, or 0.12 W/(m K), which is left out of the shares of the heat above. Our own correction for the longest sound waves, which phono3py's mesh samples poorly, gives 6% of the conductivity. In grains of 100 nm, whose walls scatter every phonon, it is 0.29 W/(m K), or 94% as much. That includes 0.12 W/(m K) of tunnelling, which was calculated again with the walls' scattering added to the modes' widths. Of the heat in those grains, tunnelling aside, half is carried below 40 cm⁻¹ and nine tenths below 94, and the lowest three branches carry 35%. With tunnelling, the conductivity within such a grain is 0.24 W/(m K) along a, 0.38 along b and 0.24 along c. Tunnelling isn't calculated again for the mean values without four-phonon scattering and with one isotope of each element, but is held at 0.12 W/(m K).", "By the fitted force constants, the lowest optical mode at Γ is 16 cm⁻¹, moving the atoms mostly along b, with 42% of its kinetic energy on Ag, 30% on Se (23% on Se3) and 27% on Hg (14% on Hg1 and 12% on Hg2); and the lowest mode of the waves that double the cell, at q = (1/2, 1/2, 1/2), is 10 cm⁻¹, with 89% of its kinetic energy on Hg (61% on Hg1 and 28% on Hg2). Under 40 cm⁻¹ the fit can be off by tens of cm⁻¹, and can hide a weak instability. A mode can be low because its atoms are heavy, so these shares needn't show which atom is held most loosely.", "At 300 K its phonons are strongly damped. Heat then also shifts their frequencies, which is left out, and can change the value by a third or more.", "Its harmonic spectrum, by frozen waves, leaves it unsettled whether any mode is imaginary."]}, "run_times": {"this_property": ["Drawing of randomly displaced supercells: 1 s on 4 vCPUs (Intel Xeon).", "r²SCAN+rVV10 single point, 153 runs: from 27 s (24 atoms, 3×3×3 k-mesh) to 6.5 min (40 atoms, 18 k-points) on 4 vCPUs, summing to 3.9 h.", "r²SCAN+rVV10 single point, 12 runs: from 3 s (32 atoms, 3×3×3 k-mesh) to 5 s (40 atoms, 50 k-points) on one H100 GPU, summing to 45 s.", "r²SCAN+rVV10 single point, 17 runs: from 8 s (24 atoms, 3×3×3 k-mesh) to 89 s (40 atoms, 50 k-points) on 16 vCPUs, summing to 7.7 min.", "phono3py and FourPhonon, phonon Boltzmann transport with three-phonon scattering and randomly sampled four-phonon processes, after a fit of force constants to given forces (8 atoms, 1,350 three-phonon q-points): 6.5 min on 16 vCPUs (AMD EPYC).", "Together these used 19 vCPU-hours and 45 s of an H100."]}}